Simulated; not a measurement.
{"formula": "Cd", "space_group": "P6_3/mmc", "property": "plasma frequency and Fermi velocity", "method": {"name": "r²SCAN", "program": "The DFT code and BoltzTraP2 26.3.1", "known_error": "In our tests on 28 metals, its plasma frequencies missed the measured ones by 13% in the median and were mostly too high, most of all in the magnets Fe and FeSn, at 1.7 and 2.6 times the measured."}, "notes": ["BoltzTraP2 interpolated the bands from 864 irreducible k-points. The sums over the Fermi surface are at 300 K, without spin–orbit coupling. The plasma frequency is Drude's, unscreened. All electrons are taken to have one mean free path λ, which isn't calculated. Correlations that make electrons heavier are left out."], "values": {"plasma_frequency_eV": 7.87, "rms_fermi_velocity_1e5_m_per_s": 15.3, "resistivity_times_mean_free_path_1e-16_ohm_m2": 12.5, "lowest_plasma_frequency_eV": 7.76, "highest_plasma_frequency_eV": 8.07, "resistivity_times_mean_free_path_along_best_axis_1e-16_ohm_m2": 12.5, "resistivity_times_mean_free_path_along_worst_axis_1e-16_ohm_m2": 12.6}, "structure": {"cell": {"a": 2.956, "c": 5.846}, "sites": [["Cd", "2c", "1/3", "2/3", 0.25]], "relaxed_in": "r²SCAN", "starting_structure": "a measured one from the Crystallography Open Database"}, "ground_state": {"method": "r²SCAN", "program": "dft", "energy_above_hull_meV_per_atom": 0, "magnetic_order": "none"}, "notes_on_the_results": {"notes": ["The plasma frequency is 7.76 eV in the ab plane and 8.07 along c, with a root mean square of 7.87.", "The resistivity times λ is 12.5 × 10⁻¹⁶ Ω m² in the ab plane and 12.6 along c, with a harmonic mean of 12.5."]}, "run_times": {"this_property": ["r²SCAN single point with band energies, 5 runs (2 atoms, 1,183 k-points): from 4 s (bands at 312 k-points) to 10 s (bands at 864 k-points) on 4 vCPUs (AMD EPYC), summing to 38 s.", "BoltzTraP2, band interpolation and Boltzmann transport, 3 runs (2 atoms, 4 bands): from 7 s (150 irreducible k-points) to 12 s (864 irreducible k-points) on 4 vCPUs (Intel Xeon), summing to 28 s.", "Together these used 4.4 vCPU-minutes."]}}